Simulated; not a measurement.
{"formula": "Cu2Ga2Se3S", "space_group": "C2", "property": "point defect", "of": {"defect": "Se vacancy", "site": ["Se", "2a", 0, 0.7396, 0]}, "method": {"name": "r²SCAN supercell at one k-point, searched from several starting structures in PBEsol, corrected for its size, and set against HSE06's band edges", "program": "VASP 6.6.1, with our DFT code for the band edges and the permittivity, and pydefect 0.10.1 for the correction", "known_error": "Seven anion vacancies' levels were 0.6 eV from measured ones on average; formation energies were 0.5 eV off for Schottky and Frenkel pairs, nearly all in halides, and a like calculation of neutral oxygen vacancies was 0.8 eV off."}, "notes": ["The remaining notes are on the crystal's structure and ground state.", "r²SCAN puts Cu's and Ag's filled d levels too high, so such a compound's gap is typically 0.6 to 1.1 eV too narrow, and can close."], "caution": "Some of these results are doubtful; see the notes after them.", "structure": {"cell": {"a": 12.236, "b": 5.542, "c": 5.526, "beta": 116.53}, "sites": [["Cu", "4c", 0.1177, 0, 0.8518], ["Ga", "4c", 0.1232, 0.4804, 0.3787], ["Se", "2a", 0, 0.7396, 0], ["Se", "4c", 0.2502, 0.735, 0.7568], ["S", "2b", 0, 0.2409, 0.5]], "relaxed_in": "r²SCAN", "starting_structure": "a calculated one from the Open Quantum Materials Database"}, "values": {"host_band_gap_eV": 1.54, "stable_charges": [2, 0, -2], "further_charges_may_be_stable": true, "transition_levels": [{"charges": "+2/0", "above_valence_band_eV": 0.17, "below_conduction_band_eV": 1.36}, {"charges": "0/-2", "above_valence_band_eV": 1.34, "below_conduction_band_eV": 0.2}], "formation_energy_with_fermi_level_at_valence_band_top_eV": {"+2": 1.51, "+1": 2.57, "0": 1.86, "-1": 3.27, "-2": 4.54}, "formation_energy_with_fermi_level_in_mid_gap_eV": 1.86, "growth_for_these_energies": {"favours_the_defect": "most", "chemical_potentials_from_elements_at_0_K_eV": {"Se": -0.91}, "in_equilibrium_with": ["elemental Cu", "solid CuGaS₂ from the Materials Project", "solid GaSe from the Materials Project"]}, "opposite_growth": {"chemical_potentials_from_elements_at_0_K_eV": {"Se": 0.0}, "in_equilibrium_with": ["elemental Se"], "adds_to_formation_energy_eV": 0.91}}, "ground_state": {"method": "r²SCAN", "program": "our DFT code", "energy_above_hull_meV_per_atom": 4, "magnetic_order": "none"}, "notes_on_the_results": {"notes": ["Charges from +2 to −2 were calculated, in a supercell of 48 atoms whose images lie 10.3 Å apart. There, at one mean-value k-point, away from Γ, VASP relaxed 14 defect structures with PBEsol, and then, with r²SCAN, the best at each charge that the defect held. A relaxation stops, often at its first step in the second functional, once it is predicted to gain under 4 meV more in the first or 8 meV in the second, and that gain is counted. One that runs out of steps may have up to 50 meV left. The size correction (after Kumagai and Oba) uses a static permittivity of 11.0 to 11.8 by axis. Of two sites it is on the one that is lowest at a charge of +2, by 0.04 eV in PBEsol. Its other charges were started only there, and on another site its levels may differ.", "Aligned by the mean electrostatic potential, HSE06's valence-band top lies 0.61 eV below r²SCAN's, and its conduction-band bottom 0.20 eV above r²SCAN's, whose gap is 0.73 eV with the supercell's settings. Unless it is said below, a deep level stays put while those edges move, so its depth changes by that edge's shift.", "The level (+2/0) takes more than one electron at once (negative U), and there the charge +1 lies 0.89 eV higher. The level (0/−2) takes more than one electron at once, but there the charge −1 lies 0.08 eV higher, so near that a negative U isn't shown.", "At a charge of +2, its 2 nearest Cu (at first 2.43 Å away) move about 0.5 Å outwards, and its 2 nearest Ga (at first 2.43 Å away) move about 0.7 Å outwards. At a charge of 0, its 2 nearest Cu (at first 2.43 Å away) move about 0.45 Å outwards, and its 2 nearest Ga (at first 2.43 Å away) move about 0.45 Å inwards. At a charge of −2, its 2 nearest Cu (at first 2.43 Å away) move about 0.85 Å inwards, and its 2 nearest Ga (at first 2.43 Å away) move about 0.5 Å inwards.", "These energies put the crystal 4 meV per atom above its competing phases of other formulas, which is within the functional's error, so it is taken as level with them, which narrows the chemical potentials' range or fixes them.", "The following capture's numbers are only for information, and aren't settled, since its level may in truth be shallow. At a charge of −2 the defect can capture a hole from the valence-band top, which frees 1.26 eV. The atoms then move, by 16.3 amu^½ Å in mass-weighted distance, and give 0.01 eV to phonons, so the emission peaks at 1.25 eV. They relax too little within the cell for the phonons' energy to be told from noise, but by a classical estimate the band is 0.05 eV wide at half its height at 300 K. The two states' parabolas cross 39.2 eV up, which is the classical barrier to capture without light. Any error in HSE06's gap passes into these energies. This capture is at the level (−1/−2), 1.26 eV above the valence-band top and 0.28 eV below the conduction-band bottom. That isn't among the levels above, since the state at a charge of −1 misses being stable by 0.08 eV where it comes nearest. In that state, with one unpaired electron and 42% of the atoms' spin on two Ga, its 2 nearest Cu (at first 2.43 Å away) move about 0.4 Å outwards, and its 2 nearest Ga (at first 2.43 Å away) move about 0.55 Å inwards.", "That near the valence-band top, and at so high a charge, (+2/0) may not lie in the gap at all, given the error of the correction for the cell's size. That near the conduction-band bottom, and at so high a charge, (0/−2) may not lie in the gap at all, given the error of the correction for the cell's size. Not every starting structure settled in the search for a distortion that traps an electron at a charge of +2, so a lower state at a charge of +1 may have been missed.", "These further numbers aren't settled. At a charge of +1 the search for a trapped electron found one that is bound by 0.47 eV, but its level reached the gap's other edge, where this method can't follow it. The distortion that traps the electron costs 0.59 eV, so that its light would peak at 0.47 eV.", "A separate search, for the crystal's doping limits, found this defect lower, with a formation energy at the valence-band top of 2.97 eV at a charge of −1, though perhaps on another site. So a stable charge or a level may be missing or wrong here.", "The level (+2/0) lies inside r²SCAN's own valence band, and would leave the gap if it moved with that edge to HSE06's. The level (0/−2) lies inside r²SCAN's own conduction band, and would leave the gap if it moved with that edge to HSE06's."]}, "run_times": {"this_property": ["Our DFT code, r²SCAN single point (8 atoms, 60 k-points): 14 s on 4 vCPUs (AMD EPYC).", "Our DFT code, HSE06 single point (8 atoms, 5×5×5 k-mesh): 1.7 min on 16 vCPUs (AMD EPYC).", "Our DFT code, r²SCAN single point with band energies (8 atoms, 135 k-points, bands at 4 k-points): 16 s on 4 vCPUs (AMD EPYC).", "Our DFT code, r²SCAN DFPT Γ-point phonons, permittivity and Born charges with their ground state (8 atoms, 245 k-points, further k-points of its own for the field's response): 2.4 min on 16 vCPUs (AMD EPYC).", "pydefect, finite-size charge corrections, 20 runs: 1 to 3 s each on 4 vCPUs, summing to 40 s.", "Its runs, timed or not, include those on the perfect crystal, and any on an element, but not those behind its hull of competing phases."]}}